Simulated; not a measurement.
{"formula": "ThMgSn", "space_group": "I4/mmm", "property": "optical response and colour of a metal", "method": {"name": "r²SCAN", "program": "dft", "known_error": "In our tests on 21 metals, its reflectance near 633 nm missed the measured one by 4 percentage points in the median, but by 19 to 28 in copper, TiN and AuAl₂, and in an earlier test by 38 in VN."}, "notes": ["The spectrum is that of independent particles, without local fields or spin–orbit coupling. The free electrons' damping isn't calculated, but taken as 0.1 eV. The transitions between bands are smeared by 0.1 eV, and their lifetimes, which would smooth peaks and dips, are left out.", "A reflectance is a flat surface's at normal incidence, and the colour is that of its mirror reflection in daylight. They and ε are means over polarisations. The film is free-standing and has that mean ε, and the sunlight is AM1.5G. The sphere is far smaller than the wavelength, and a value for a range is a mean over photon energy.", "The lowest plasmon is taken as the first energy at which ε₁ rises through zero with an ε₂ under 2, or under 5 if that zero is sharp. The strongest peak of energy loss can lie far higher. Over 8 eV ε₁ often grazes zero, so the plasmon can be many eV wide, and another zero could have counted. Its energy hasn't been tested against measurement."], "values": {"unscreened_plasma_energy_of_free_electrons_eV": 3.37, "least_unscreened_plasma_energy_over_polarisations_eV": 2.23, "polarisation_of_plasmon_and_onset": "across c", "lowest_plasmon_eV": 13.62, "interband_onset_eV": null, "reflectance_percent": {"450 nm": 52, "550 nm": 52, "633 nm": 52, "650 nm": 52}, "permittivity_at_633_nm": {"ε1": 5.8, "ε2": 22}, "interband_ε2": {"0.5 eV": 20, "0.75 eV": 25, "1 eV": 21, "1.25 eV": 22, "1.5 eV": 22, "2 eV": 22, "3 eV": 17, "5 eV": 9.7}, "colour_CIELAB": {"L*": 77, "a*": 1, "b*": 0, "C*": 1}, "sunlight_absorbed_by_an_opaque_piece_percent": 47, "daylight_through_a_10_nm_film_percent": 22, "width_of_hyperbolic_range_eV": 0.0, "absorption_of_a_small_sphere_in_water_um2_per_um3": {"400 to 700 nm": 13, "700 to 1350 nm": 4.9}, "mean_interband_ε2_from_800_to_2500_nm": 22}, "structure": {"cell": {"a": 4.47, "c": 16.334}, "sites": [["Th", "4e", 0, 0, 0.1715], ["Mg", "4c", 0, 0.5, 0], ["Sn", "4e", 0, 0, 0.371]], "relaxed_in": "r²SCAN", "starting_structure": "a calculated one from the Alexandria database"}, "ground_state": {"method": "r²SCAN", "program": "dft", "energy_above_hull_meV_per_atom": 0, "magnetic_order": "none"}, "notes_on_the_results": {"notes": ["The free electrons' plasma energy is 3.37 eV (3.8 across c and 2.2 along c). The plasmon is given for light polarised across c, where the crystal conducts best. That polarisation's ε₁ first rises through zero at 0.90 eV, but with an ε₂ of 23 that is too damped to count as a plasmon. The lowest zero that is sharp, or has little loss, is the plasmon at 13.62 eV.", "Up to 8 eV, the mean ε₂ of the transitions between bands has local peaks of 25 at 0.7 eV, 23 at 1.7 eV and 12 at 4.8 eV. For light polarised across c, the ε₂ of the transitions between bands is already over 1 at 0.3 eV, the lowest energy that is looked at, so no onset is given. A clear window, in which it stays under 1 just above the plasmon, is looked for only where the plasmon lies under 5 eV.", "At 633 nm, depending on the polarisation, it reflects 50% across c and 55% along c, a contrast of 5 points.", "Between 0.5 and 5 eV, a small sphere of it in water absorbs with its most prominent peak at 4.50 eV, where its cross-section for each volume is 56 μm² per μm³ and ε is −2.9 + 4.5i for the polarisation that absorbs most. The sphere's plasmon needs ε₁ near −3.5 and a small ε₂.", "From 4.05 eV to 4.71 eV, ε₁ is negative for one polarisation and positive for another, and that is the widest of several such stretches. But to count as hyperbolic it has to be larger in size than ε₂ in both, and no such range is 0.05 eV wide. Within that stretch it comes nearest at 4.48 eV, where ε is 3.4 + 11i across c and −3.2 + 4.6i along c."]}, "run_times": {"this_property": ["r²SCAN single point with independent-particle optics (6 atoms, 400 k-points, 200-point k-mesh for the optics, 107 bands, k·p interpolation between the k-points): 73 s on 4 vCPUs (Intel Xeon)."]}}